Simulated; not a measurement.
{"formula": "BaAuS6", "space_group": "P-1", "property": "Mössbauer parameters", "of": {"nucleus": "197Au"}, "method": {"name": "r²SCAN+rVV10", "program": "dft", "known_error": "Those of linear gold(I) were 11 to 38% too small, and those of square-planar gold(III) up to 1.9 mm/s off, most of all where the measured one is near zero. These runs use the DFT code's usual PAW data, as the ground state did."}, "notes": ["The hyperfine field rests on the calculated magnetic order, leaves out its orbital and dipolar parts, which can be as large, and isn't given as a value. It has hardly been tested at this nucleus, and may be several times off.", "Spin–orbit coupling is left out, which can move the gradients at and beside Au. In our tests it moved some heavy elements' by next to nothing, and Bi's in Bi₂Se₃ by over half.", "The gradients are those of the magnetic state, whose order, uneven filling of the orbitals or slight distortion can give a site a gradient or an asymmetry that the structure's symmetry forbids.", "The remaining notes are on the crystal's structure and ground state.", "r²SCAN+rVV10 can choose the wrong magnetic order, or give one to a crystal that really has none."], "caution": "The crystal's structure or ground state is in some doubt; see the notes after the results.", "structure": {"cell": {"a": 5.642, "b": 6.022, "c": 6.286, "alpha": 108.86, "beta": 104.1, "gamma": 92.04}, "sites": [["Ba", "1a", 0, 0, 0], ["Au", "1e", 0.5, 0.5, 0], ["S", "2i", 0.1504, 0.561, 0.1517], ["S", "2i", 0.2813, 0.1584, 0.6624], ["S", "2i", 0.4134, 0.8661, 0.7003]], "relaxed_in": "r²SCAN+rVV10", "starting_structure": "a calculated one from the Alexandria database"}, "values": {"sites": {"Au": {"isomer_shift_mm_per_s": null, "quadrupole_splitting_mm_per_s": 3.02, "Vzz_1e21_V_per_m2": 27.9, "asymmetry": 0.37, "Vzz_axis": "at 89° to its shortest bond (to S)", "contact_hyperfine_field_T": null}}}, "ground_state": {"method": "r²SCAN+rVV10", "program": "dft", "energy_above_hull_meV_per_atom": 97, "magnetic_order": "antiferromagnetic"}, "notes_on_the_results": {"notes": ["The parameters are for atoms at rest. Velocities are for the γ ray of 77.3 keV. The splitting has the sign of eQVzz, for the ground level's tabulated quadrupole moment Q of +547 mb (Stone, IAEA, INDC(NDS)-0833, 2021).", "At Au the isomer shift comes out as +1.77 mm/s.", "At Au the calculation gives a contact hyperfine field of size 17.0 T.", "By Löwdin's projections in the DFT code, Au's d orbitals hold 9.43 electrons, and dxy + dx²−y² − (dxz + dyz)/2 − dz² is −0.34, with z along the axis of Vzz. These counts move charge from anions to cations, so they compare only between sites with like neighbours, and to about 0.03 electron. A positive imbalance makes Vzz more positive, but uneven p orbitals, which aren't counted, often outweigh it.", "The isomer shift is against a source in Pt, from the density at the nucleus by a straight line that is fitted to the measured shifts of 12 sites. It misses those by nearly a fifth of their range, so the shift isn't given as a value.", "The remaining notes are on the crystal's structure and ground state.", "Only some starts reach its moments, and DFT often gives such a metal moments that the real one lacks, so this one's may not be real.", "In r²SCAN+rVV10, a gap as narrow as this crystal's is often half the real one, or less."]}, "run_times": {"this_property": ["r²SCAN+rVV10 single point with electric field gradients (16 atoms, 540 k-points, spin-polarised): 79 s on 16 vCPUs (Intel Xeon).", "r²SCAN+rVV10 single point with electric field gradients on a coarser k-mesh as a check (16 atoms, 252 k-points, spin-polarised): 1.7 min on 16 vCPUs (Intel Xeon).", "r²SCAN+rVV10 single point (16 atoms, 240 k-points, spin-polarised): 73 s on 16 vCPUs (AMD EPYC).", "Together these used 68 vCPU-minutes."]}}